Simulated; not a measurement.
{"title": "The residual resistivity of NiAl (CsCl type) with Ge on sites of Al, 25.0 for each 100 of all its sites, which is 50% of its Al sites", "composition, at.%": {"Ni": 50.0, "Al": 25.0, "Ge": 25.0}, "the perfect crystal": "NiAl (CsCl type), Pm-3m (221)", "series": ["The residual resistivity of NiAl (CsCl type) with Ge on sites of Al", "The residual resistivity of NiAl (CsCl type) with defects, about 25 for each 100 of all the crystal's sites", "The residual resistivity of aluminides with Ge on sites of Al, about 25 for each 100 of all the crystal's sites"], "method": "The Kubo–Greenwood formula, summed by our own script on the levels and velocities of plane-wave PAW DFT in VASP 6.6.1, in r²SCAN, PBEsol and LDA, all on structures that PBEsol relaxed at 400 eV on 2×2×2 k-points. Each method has one self-consistent run on each cell, on 8 other inequivalent k-points, at 400 eV, with a Gaussian smearing of 0.1 eV and the PBE PAW datasets Al, Ni and Ge. These cells have no spin, since PBEsol, begun with parallel moments, had kept none over 0.15 μB by the end of its relaxation, though its iterations can lose weak ones. A periodic cell conducts perfectly by itself, so each one's conductivity, as a mean over directions, was summed with an added scattering rate η of 0.1 to 0.5 eV (a Lorentzian's half width), and fitted to 1/(ρ + aη) + cη. The result is the cells' mean ρ, and the extrapolation is our own. The atoms are at rest, so it leaves out phonons, as well as grain boundaries, surfaces, spin–orbit coupling and localisation beyond the cell.", "structures found by": "Three supercells of different shapes each had 106 Ni and 106 Al sites. In each, 53 random Al atoms were replaced by Ge. Each cell was shaken and relaxed on the learned potential PET-MAD, and PBEsol then relaxed its atoms and its cell. The disorder is frozen in, and wasn't annealed. We didn't calculate whether the crystal would hold so much, or would hold it in this form, so a real film may instead have other defects, clusters or a second phase.", "our tests": "We compared about 680 of our results with about 3 defects for each 100 sites, in PBEsol, with the dilute limit by another method and program, which they needn't match exactly. In hosts with ample carriers, about 530 defects with no spin gave a median of 0.99 times that limit, with four fifths between 0.78 and 1.22 times, and all between 0.3 and 2.5. Another 70 weak scatterers, whose limit is under 5 µΩ·cm, gave 0.8 to 2.3 times, and 34 that were run with spin 0.2 to 1.9. In semimetals and other hosts with few carriers, 46 gave 0.1 to 3.3 times. That leaves out the cases that we call unresolved and ten whose guests lay in another place, and no larger amount was compared. The functionals share these errors, so their spread is no bound on them.", "lab check": "This method narrowly passed its lab check on crystals. r²SCAN (or PBEsol, for three with moments) was off by a factor of 1.32 on average, where our limit for passing is 1.35, against the measured residual resistivities of 21 crystals with 2 to 26% of vacancies or solutes. It gave 0.6 to 1.3 times the measured value, but 3.5 times for one nitride whose perfect crystal is unstable. It put in the right order all ten pairs that differ only in amount, and whose measured values differ by over 20%. None had interstitials or exchanged atoms, and none was of NiAl, TiN, Ru, Mo, Rh or Ir.", "results": {"r²SCAN": {"the residual resistivity, in µΩ·cm": 16.3, "the same from each cell alone, µΩ·cm": [17.1, 15.0, 16.6], "the same from η of 0.2 to 0.6 eV, µΩ·cm": 18.3, "the same for the perfect crystal, which should give zero, µΩ·cm": 0.3, "states at the Fermi level, per eV and atom": 0.31, "the perfect crystal's states there": 0.38}, "PBEsol": {"the residual resistivity, in µΩ·cm": 17.6, "the same from each cell alone, µΩ·cm": [18.0, 16.9, 17.9], "the same from η of 0.2 to 0.6 eV, µΩ·cm": 19.9, "the same for the perfect crystal, which should give zero, µΩ·cm": 0.3, "states at the Fermi level, per eV and atom": 0.33, "the perfect crystal's states there": 0.39}, "LDA": {"the residual resistivity, in µΩ·cm": 18.2, "the same from each cell alone, µΩ·cm": [18.5, 17.5, 18.4], "the same from η of 0.2 to 0.6 eV, µΩ·cm": 20.5, "the same for the perfect crystal, which should give zero, µΩ·cm": 0.3, "states at the Fermi level, per eV and atom": 0.33, "the perfect crystal's states there": 0.39}}, "the methods' range, as % of their mean": 11, "the resistivity over the number of defects for each 100 of all the sites, µΩ·cm": {"r²SCAN": 0.65, "PBEsol": 0.7, "LDA": 0.73}, "each element's rough share of the states at the Fermi level within the atoms' spheres, in r²SCAN, %": {"Ni": 80, "Al": 5, "Ge": 16}, "the relaxed cells, in PBEsol": {"density, g/cm³": 7.49, "the perfect crystal's density, g/cm³": 6.1, "swelling over the perfect crystal with as many sites, % by volume (unsure by 0.5 points or more)": 3.0, "the largest principal strain of any cell against the perfect crystal, at equal volumes, % (unsure by up to 2 points)": 0.7, "rms move of the atoms from their sites, Å": 0.1, "shortest and typical distance from an atom of the first element to the nearest of the second, Å": {"Al–Al": [2.76, 2.83], "Al–Ge": [2.72, 2.82], "Al–Ni": [2.41, 2.47], "Ge–Ge": [2.79, 2.94], "Ge–Ni": [2.4, 2.43], "Ni–Ni": [2.65, 2.78]}}, "the first cell": {"vectors, Å": [[-0.009, -11.529, 5.756], [2.904, -5.778, -11.543], [14.467, 2.891, 2.872]], "atoms, Å": [["Al", 4.32, -10.07, -7.27], ["Al", 4.32, -12.96, -1.42], ["Al", 4.33, -7.23, -7.2], ["Al", 4.31, -7.21, -4.33], ["Al", 4.36, -7.28, -1.45], ["Al", 4.28, -7.23, 1.37], ["Al", 4.33, -4.35, -7.22], ["Al", 4.38, -4.35, -4.34], ["Al", 4.34, -4.33, 1.41], ["Al", 4.34, -13.0, 1.41], ["Al", 4.37, -1.44, 1.43], ["Al", 7.23, -12.93, -4.29], ["Al", 7.16, -12.97, -1.46], ["Al", 7.28, -10.14, 1.44], ["Al", 7.2, -7.19, -7.26], ["Al", 7.22, -7.22, 4.36], ["Al", 10.08, -12.94, -4.38], ["Al", 7.16, -4.28, -4.31], ["Al", 7.25, -4.37, -1.47], ["Al", 7.25, -4.38, 4.27], ["Al", 7.18, -12.98, 1.39], ["Al", 10.18, -10.12, -4.38], ["Al", 10.13, -10.1, 1.4], ["Al", 10.15, -7.26, -4.3], ["Al", 10.14, -7.14, -1.48], ["Al", 10.17, -4.31, -7.22], ["Al", 10.09, -4.38, -1.45], ["Al", 10.14, -1.5, -1.44], ["Al", 12.98, -10.11, -4.3], ["Al", 13.07, -10.15, -1.44], ["Al", 13.04, -10.14, 1.39], ["Al", 13.04, -7.19, 1.48], ["Al", 13.02, -7.14, 4.3], ["Al", 13.06, -7.2, 7.14], ["Al", 13.02, -4.32, 1.46], ["Al", 12.99, -4.3, 4.32], ["Al", 15.92, -10.06, -4.35], ["Al", 13.06, -1.39, -4.31], ["Al", 13.01, -1.45, -1.49], ["Al", 13.06, -1.46, 1.41], ["Al", 13.01, -1.5, 4.3], ["Al", 13.04, 1.44, 1.43], ["Al", 15.9, -10.01, -1.49], ["Al", 15.98, -10.05, 1.41], ["Al", 15.93, -7.23, -4.36], ["Al", 15.89, -7.2, -1.52], ["Al", 1.34, -10.11, 4.33], ["Al", 15.95, -4.37, -4.34], ["Al", 15.93, -4.36, -1.51], ["Al", 4.35, -12.94, -7.2], ["Al", 1.4, -4.28, -1.41], ["Al", 1.46, -4.33, 1.42], ["Al", 1.39, -1.47, -1.46], ["Ni", 2.9, -11.53, -8.66], ["Ni", 17.34, -2.98, -8.6], ["Ni", 2.95, -14.33, -5.78], ["Ni", 2.94, -14.31, -2.95], ["Ni", 2.94, -11.5, -5.77], ["Ni", 2.94, -11.48, -2.93], ["Ni", 2.89, -11.4, 0.04], ["Ni", 2.81, -11.5, 2.83], ["Ni", 2.87, -8.67, -8.7], ["Ni", 2.89, -8.66, -5.81], ["Ni", 2.77, -8.66, -2.85], ["Ni", 2.71, -8.61, -0.04], ["Ni", 2.84, -8.65, 2.85], ["Ni", 2.88, -5.88, -8.75], ["Ni", 2.89, -5.77, -5.77], ["Ni", 2.96, -5.79, -2.85], ["Ni", 2.88, -5.79, -0.06], ["Ni", 2.94, -5.71, 2.92], ["Ni", 2.89, -2.95, -5.72], ["Ni", 2.92, -2.96, -2.85], ["Ni", 2.97, -2.9, -0.06], ["Ni", 2.79, -0.06, 0.02], ["Ni", 5.73, -14.5, -5.7], ["Ni", 5.76, -14.43, -2.91], ["Ni", 5.82, -11.39, -5.76], ["Ni", 5.73, -11.45, -2.94], ["Ni", 5.72, -11.51, 0.02], ["Ni", 5.8, -11.55, 2.89], ["Ni", 5.83, -8.66, -8.7], ["Ni", 5.83, -8.66, -5.77], ["Ni", 5.94, -8.64, -2.92], ["Ni", 5.91, -8.66, -0.05], ["Ni", 5.57, -8.62, 3.01], ["Ni", 5.66, -8.63, 5.78], ["Ni", 5.74, -5.82, -8.69], ["Ni", 5.75, -5.77, -5.8], ["Ni", 5.81, -5.84, -2.92], ["Ni", 5.84, -5.87, 0.08], ["Ni", 5.68, -5.88, 2.91], ["Ni", 5.75, -2.87, -5.79], ["Ni", 5.73, -2.87, -2.82], ["Ni", 5.78, -2.85, -0.09], ["Ni", 5.85, -2.75, 2.9], ["Ni", 5.84, -0.01, -0.17], ["Ni", 8.52, -14.5, -2.93], ["Ni", 8.65, -11.54, -5.87], ["Ni", 8.76, -11.51, -2.81], ["Ni", 8.77, -11.63, -0.07], ["Ni", 8.63, -11.53, 2.92], ["Ni", 8.72, -8.68, -5.83], ["Ni", 8.69, -8.65, -2.83], ["Ni", 8.65, -8.56, 0.03], ["Ni", 8.8, -8.64, 2.85], ["Ni", 8.76, -8.6, 5.81], ["Ni", 8.72, -5.74, -8.57], ["Ni", 8.67, -5.72, -5.79], ["Ni", 8.61, -5.8, -2.98], ["Ni", 8.59, -5.79, 0.15], ["Ni", 8.74, -5.9, 2.84], ["Ni", 8.71, -2.88, -5.72], ["Ni", 8.73, -2.94, -2.93], ["Ni", 8.62, -2.97, 0.05], ["Ni", 8.6, -2.75, 2.84], ["Ni", 8.58, 0.07, -0.02], ["Ni", 11.69, -14.3, -2.95], ["Ni", 11.6, -11.57, -5.84], ["Ni", 11.5, -11.57, -2.81], ["Ni", 11.47, -11.6, -0.01], ["Ni", 11.56, -11.53, 2.86], ["Ni", 11.55, -8.65, -5.86], ["Ni", 11.57, -8.69, -2.83], ["Ni", 11.65, -8.66, -0.02], ["Ni", 11.59, -8.69, 2.85], ["Ni", 11.62, -8.69, 5.68], ["Ni", 11.56, -5.77, -8.78], ["Ni", 11.63, -5.73, -5.65], ["Ni", 11.67, -5.73, -2.9], ["Ni", 11.72, -5.76, -0.12], ["Ni", 11.53, -5.73, 2.87], ["Ni", 11.55, -5.73, 5.76], ["Ni", 11.45, -2.84, -5.67], ["Ni", 11.53, -2.92, -2.94], ["Ni", 11.62, -2.92, -0.07], ["Ni", 11.51, -2.89, 2.83], ["Ni", 11.64, 0.02, -0.06], ["Ni", 11.56, -0.09, 2.79], ["Ni", 14.49, -14.31, -2.85], ["Ni", 14.51, -11.53, -2.93], ["Ni", 14.61, -11.54, 0.02], ["Ni", 14.59, -11.55, 2.88], ["Ni", 14.43, -8.66, -5.77], ["Ni", 14.42, -8.65, -2.92], ["Ni", 14.45, -8.7, 0.0], ["Ni", 14.47, -8.7, 2.88], ["Ni", 14.43, -8.71, 5.68], ["Ni", 14.42, -5.8, -5.74], ["Ni", 14.39, -5.79, -2.95], ["Ni", 14.46, -5.74, -0.03], ["Ni", 14.51, -5.68, 2.87], ["Ni", 14.48, -5.69, 5.77], ["Ni", 14.66, -2.77, -5.83], ["Ni", 14.59, -2.79, -2.91], ["Ni", 14.43, -2.87, -0.03], ["Ni", 14.5, -2.9, 2.87], ["Ni", 14.48, 0.0, -0.09], ["Ni", 14.41, 0.0, 2.92], ["Ge", 4.3, -15.89, -4.31], ["Ge", 4.39, -12.92, -4.35], ["Ge", 4.3, -9.97, -4.37], ["Ge", 4.33, -10.03, -1.45], ["Ge", 4.39, -10.05, 1.43], ["Ge", 4.19, -10.13, 4.33], ["Ge", 4.21, -7.2, 4.4], ["Ge", 4.4, -4.43, -1.43], ["Ge", 7.28, -10.0, -7.3], ["Ge", 4.26, -1.42, -1.49], ["Ge", 7.22, -15.97, -4.36], ["Ge", 7.36, -10.13, -4.32], ["Ge", 7.26, -10.18, -1.38], ["Ge", 7.21, -9.96, 4.26], ["Ge", 7.24, -7.18, -4.44], ["Ge", 7.27, -7.15, -1.45], ["Ge", 7.14, -7.34, 1.59], ["Ge", 7.19, -4.32, -7.15], ["Ge", 7.14, -4.34, 1.51], ["Ge", 7.32, -1.53, -1.52], ["Ge", 7.15, -1.37, 1.38], ["Ge", 10.13, -7.14, -7.14], ["Ge", 10.14, -15.73, -4.31], ["Ge", 10.04, -13.12, -1.56], ["Ge", 10.17, -10.02, -1.41], ["Ge", 10.12, -10.16, 4.28], ["Ge", 10.24, -7.23, 1.33], ["Ge", 10.18, -7.23, 4.31], ["Ge", 13.06, -12.88, -4.33], ["Ge", 10.08, -4.41, -4.31], ["Ge", 10.18, -4.35, 1.35], ["Ge", 10.09, -4.3, 4.32], ["Ge", 10.09, -1.39, -4.24], ["Ge", 10.16, -1.45, 1.3], ["Ge", 13.05, -7.19, -7.26], ["Ge", 10.24, 1.47, 1.44], ["Ge", 13.03, -12.91, -1.34], ["Ge", 13.04, -10.12, 4.25], ["Ge", 12.98, -7.3, -4.34], ["Ge", 13.06, -7.27, -1.42], ["Ge", 12.96, -4.3, -7.22], ["Ge", 13.14, -4.17, -4.37], ["Ge", 13.07, -4.25, -1.48], ["Ge", 15.83, -4.43, -7.24], ["Ge", 15.98, -12.87, -1.56], ["Ge", 1.54, -12.99, 1.42], ["Ge", 1.36, -10.16, -1.5], ["Ge", 1.34, -10.07, 1.48], ["Ge", 1.41, -7.14, -1.53], ["Ge", 1.46, -7.11, 1.51], ["Ge", 16.03, -1.43, -4.38], ["Ge", 1.49, -4.41, -4.23], ["Ge", 4.38, -7.34, -10.12]]}, "run_times": ["relaxations with the learned potential PET-MAD, and not DFT, 4 runs (212 atoms): 32 to 57 s each on 4 vCPUs (AMD EPYC, Intel Xeon).", "PBEsol test for moments, in VASP, 4 runs (212 atoms): 1,723 to 2,134 s each on 32 vCPUs (AMD EPYC, Intel Xeon).", "PBEsol relaxation, in VASP, 4 runs (212 atoms): 535 to 5,501 s each on 32 vCPUs (AMD EPYC, Intel Xeon).", "r²SCAN single point with optical matrix elements, in VASP, 6 runs (212 atoms): 2,941 to 4,917 s each on 32 vCPUs (AMD EPYC, Intel Xeon).", "PBEsol single point with optical matrix elements, in VASP, 6 runs (212 atoms): 1,692 to 2,854 s each on 32 vCPUs (AMD EPYC, Intel Xeon).", "LDA single point with optical matrix elements, in VASP, 6 runs (212 atoms): 1,559 to 3,003 s each on 32 vCPUs (AMD EPYC, Intel Xeon)."]}